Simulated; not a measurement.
{"material": "amorphous In₅₇Hf₂₄Zn₁₂Ga₇ oxide", "family": "amorphous oxide semiconductors", "design": {"base": "In", "second": "Zn", "second_percent": 12, "third": "Ga", "third_percent": 7, "fourth": "Hf", "fourth_percent": 24}, "nominal_atomic_percent": {"Ga": 2.73, "Hf": 9.38, "In": 22.27, "O": 60.94, "Zn": 4.69}, "method": "One cell of this glass, which learned potentials quenched from the melt and DFT then relaxed. One cell's values scatter about the glass's. Springs kept the hot anions from pairing. So fast a quench leaves more disorder than a real glass has, and the composition may really crystallise or unmix. VASP then calculated the cells in r²SCAN+rVV10 at one k-point, without spin. A cell counts as relaxed if no force is over 0.15 eV/Å. A learned potential proposes how the ions follow a strain or a field, and directions in which it slides are pinned. That can leave one cell's modulus a fifth too high. The moduli are Voigt's averages, an upper bound. Neighbours are counted within 1.32 times the cation's usual distance to its three nearest anions, and their means are over the cations. The mean bond length averages each kind of bond's median. The formation energy is from the elements' crystals and molecules, whose runs had their own cutoff and k-meshes, with no correction. The electrons' responses are plain r²SCAN's. ε∞ is from our DFT code, by perturbation theory on a 3×3×3 mesh, with the cells as VASP had relaxed them. The ions' part of κ is VASP's, with Born charges from a finite field at one k-point. The spectrum is VASP's, of independent electrons on a 3×3×3 mesh, with the empty bands raised by HSE06's shift. Tauc's line is fitted where α is 30,000 to 200,000 per cm, and no gap is given where it ends well below the cells' lowest transitions. The index is at 633 nm, from our DFT code's ε∞, with that spectrum's dispersion.", "check_against_measurements": {"summary": "Against measurements on dense films and bulk glasses of oxides and oxynitrides, this method's mean error, and its root-mean-square error in a change, were: density 1% low and 5% (45 cases); Young's modulus 18% low and 21% (29 cases); index 1% high and 3% (34 cases); dielectric constant κ 3% low and 37% (76 cases); Tauc gap 13% low and 23% (31 cases, and 1 with no value). Over amorphous materials of all sorts, they were 1% high and 2% for 50 bond lengths, and 1% high and 13% for 53 coordination numbers. No formation energy or thermal conductivity was compared. Those cases had ε∞ from VASP's finite field at one k-point, so the index and κ with our DFT code's ε∞ haven't been compared with measurements.", "properties": {"density": {"bar": "met", "least_change_taken_as_resolved": "12%"}, "Young's modulus": {"bar": "missed, with an error in a change of 21% (23% among films), against a bar of 11% and 64% for predicting no change", "least_change_taken_as_resolved": "26%"}, "refractive index": {"bar": "missed, with an error in a change of 4.1% among films, against a bar of 3.5% and 19% for predicting no change", "least_change_taken_as_resolved": "7%"}, "dielectric constant κ": {"bar": "missed, with an error in a change of 37% (45% among films), against a bar of 15% and 90% for predicting no change", "least_change_taken_as_resolved": "57%"}, "mean bond length": {"bar": "missed, with an error in a change of 2.7% among films, against a bar of 2% and 22% for predicting no change", "least_change_taken_as_resolved": "4%"}, "mean coordination number": {"bar": "missed, with an error in a change of 13% (15% among films), against a bar of 10% and 69% for predicting no change", "least_change_taken_as_resolved": "17%"}}}, "atoms_in_the_cell": {"Ga": 3, "Hf": 9, "In": 23, "O": 62, "Zn": 5}, "density_g_per_cm3": 7.401, "youngs_modulus_gpa": 117.46, "mean_coordination": 5.575, "mean_bond_length_angstrom": 2.112, "formation_energy_ev_per_atom": -2.273, "static_dielectric_constant": 18.148, "refractive_index": 2.131, "bulk_modulus_gpa": 114.399, "shear_modulus_gpa": 44.195, "electronic_dielectric_constant": 4.352, "hse06_gap_between_levels_at_gamma_ev": 2.888, "failures": [], "structure_from_the_learned_potential": {"cubic_cell_side_angstrom": 10.921, "positions_angstrom": {"Ga": [[7.926, 10.18, 7.945], [1.041, 10.195, 2.415], [8.478, 0.019, 1.511]], "Hf": [[3.954, 8.65, 2.603], [0.561, 10.025, 7.21], [10.615, 2.26, 1.821], [10.46, 4.851, 10.59], [6.814, 7.61, 2.89], [4.557, 6.432, 5.034], [4.952, 4.645, 2.302], [9.822, 8.112, 1.678], [7.174, 2.604, 3.621]], "In": [[0.01, 10.32, 10.204], [9.827, 5.419, 3.505], [8.636, 2.097, 9.903], [5.676, 8.076, 7.967], [6.196, 9.622, 0.052], [3.909, 1.036, 2.654], [9.166, 8.218, 5.485], [1.854, 4.177, 3.866], [1.75, 0.983, 5.128], [3.46, 5.536, 7.812], [9.218, 2.323, 6.638], [7.657, 5.358, 5.846], [4.348, 3.021, 5.79], [6.638, 4.898, 8.591], [1.534, 7.231, 5.404], [1.148, 2.664, 8.207], [7.419, 4.534, 0.64], [5.389, 1.925, 10.914], [3.939, 0.399, 7.725], [2.743, 4.075, 0.14], [8.796, 7.46, 9.076], [3.099, 9.956, 10.524], [6.364, 10.697, 5.063]], "O": [[5.798, 1.076, 3.515], [0.665, 1.004, 3.185], [3.856, 1.066, 9.693], [2.836, 4.964, 2.172], [2.415, 10.349, 6.542], [6.395, 3.099, 1.765], [2.659, 2.07, 6.842], [7.368, 9.02, 9.34], [3.106, 7.977, 0.782], [7.089, 0.616, 0.208], [7.854, 9.145, 1.562], [3.152, 7.766, 4.299], [7.373, 6.752, 7.603], [3.889, 2.615, 1.304], [8.848, 7.365, 3.366], [0.269, 8.815, 5.557], [2.753, 10.288, 3.29], [5.597, 9.108, 3.666], [4.169, 7.367, 6.719], [9.943, 8.511, 10.612], [1.416, 5.878, 10.729], [4.647, 9.479, 9.226], [4.77, 6.609, 2.981], [9.468, 9.124, 7.596], [10.69, 0.609, 5.897], [10.237, 3.324, 9.181], [4.995, 6.38, 9.114], [9.636, 6.219, 5.758], [3.159, 4.961, 5.354], [5.505, 3.891, 4.172], [7.949, 1.527, 5.199], [1.367, 9.079, 8.993], [5.155, 1.13, 6.247], [6.488, 9.719, 6.911], [8.724, 1.495, 2.656], [0.867, 6.032, 3.867], [0.514, 0.651, 8.575], [10.03, 10.066, 2.409], [8.471, 0.972, 8.165], [5.213, 4.619, 6.956], [10.033, 6.039, 1.367], [8.031, 3.945, 7.268], [6.572, 6.819, 4.873], [8.235, 9.792, 4.655], [1.563, 6.379, 7.323], [6.77, 3.177, 9.889], [2.98, 2.356, 4.124], [4.793, 4.901, 0.306], [4.481, 10.416, 1.222], [9.746, 0.804, 0.273], [9.204, 3.457, 0.741], [1.493, 10.73, 0.664], [8.292, 4.205, 4.184], [8.204, 5.623, 10.053], [5.65, 7.968, 1.154], [6.856, 5.701, 2.175], [10.418, 6.151, 8.9], [2.605, 3.988, 8.973], [10.869, 3.569, 3.263], [0.828, 8.287, 2.232], [0.827, 3.304, 0.532], [0.074, 3.471, 6.525]], "Zn": [[4.54, 6.828, 0.014], [1.166, 7.168, 9.214], [1.746, 6.648, 1.656], [9.519, 0.292, 4.261], [10.678, 5.264, 7.166]]}}, "structure_relaxed_by_dft": {"cubic_cell_side_angstrom": 10.902, "positions_angstrom": {"Ga": [[7.92, 10.161, 7.942], [1.037, 10.176, 2.416], [8.454, 0.018, 1.502]], "Hf": [[3.938, 8.627, 2.606], [0.559, 9.998, 7.198], [10.598, 2.24, 1.805], [10.452, 4.845, 10.558], [6.804, 7.608, 2.887], [4.566, 6.39, 5.034], [4.935, 4.628, 2.299], [9.805, 8.099, 1.664], [7.165, 2.599, 3.614]], "In": [[0.005, 10.323, 10.178], [9.794, 5.408, 3.487], [8.619, 2.106, 9.873], [5.663, 8.061, 7.947], [6.172, 9.605, 0.052], [3.899, 1.032, 2.645], [9.127, 8.203, 5.481], [1.827, 4.153, 3.891], [1.762, 0.95, 5.112], [3.442, 5.526, 7.785], [9.221, 2.324, 6.614], [7.64, 5.343, 5.847], [4.342, 3.009, 5.785], [6.617, 4.888, 8.583], [1.522, 7.233, 5.382], [1.153, 2.664, 8.178], [7.424, 4.542, 0.653], [5.382, 1.935, 10.885], [3.926, 0.384, 7.719], [2.742, 4.054, 0.139], [8.784, 7.446, 9.063], [3.078, 9.932, 10.508], [6.357, 10.683, 5.061]], "O": [[5.776, 1.09, 3.522], [0.666, 1.009, 3.187], [3.847, 1.069, 9.683], [2.836, 4.934, 2.191], [2.42, 10.307, 6.522], [6.392, 3.096, 1.759], [2.66, 2.053, 6.828], [7.352, 9.0, 9.334], [3.081, 7.96, 0.79], [7.066, 0.613, 0.213], [7.845, 9.101, 1.549], [3.153, 7.74, 4.303], [7.366, 6.744, 7.59], [3.891, 2.618, 1.305], [8.836, 7.351, 3.353], [0.253, 8.823, 5.519], [2.744, 10.266, 3.307], [5.584, 9.104, 3.658], [4.156, 7.349, 6.705], [9.941, 8.503, 10.585], [1.421, 5.857, 10.723], [4.631, 9.462, 9.202], [4.758, 6.594, 2.984], [9.475, 9.106, 7.599], [10.676, 0.613, 5.902], [10.226, 3.323, 9.147], [4.982, 6.366, 9.091], [9.616, 6.211, 5.75], [3.133, 4.939, 5.372], [5.489, 3.915, 4.174], [7.929, 1.518, 5.194], [1.392, 9.083, 8.994], [5.161, 1.132, 6.263], [6.492, 9.688, 6.892], [8.702, 1.503, 2.646], [0.859, 6.023, 3.84], [0.521, 0.656, 8.547], [10.002, 10.056, 2.396], [8.456, 0.977, 8.144], [5.227, 4.653, 6.898], [9.992, 6.021, 1.346], [8.013, 3.92, 7.265], [6.573, 6.825, 4.873], [8.213, 9.771, 4.624], [1.556, 6.397, 7.314], [6.754, 3.177, 9.866], [2.984, 2.346, 4.117], [4.799, 4.888, 0.297], [4.457, 10.393, 1.225], [9.724, 0.815, 0.263], [9.194, 3.446, 0.727], [1.484, 10.743, 0.667], [8.277, 4.187, 4.197], [8.192, 5.611, 10.023], [5.624, 7.958, 1.161], [6.844, 5.687, 2.192], [10.411, 6.144, 8.896], [2.617, 3.98, 8.95], [10.833, 3.564, 3.233], [0.821, 8.273, 2.231], [0.833, 3.283, 0.518], [0.093, 3.482, 6.479]], "Zn": [[4.515, 6.813, 0.009], [1.177, 7.172, 9.223], [1.739, 6.607, 1.7], [9.514, 0.285, 4.257], [10.679, 5.271, 7.151]]}}, "run_times": ["r²SCAN response to a field in our DFT code, 4 runs (100 to 103 atoms): 34 to 38 s each on one H100."]}